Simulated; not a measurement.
{"formula": "BaPd2Ga", "space_group": "P6_3/mmc", "property": "electric field gradients and quadrupole couplings", "method": {"name": "r²SCAN", "program": "our DFT code", "known_error": "In our tests on 74 crystals, 83 quadrupole couplings of various elements lay typically 10% from the measured ones, and within 25% four times in five, though small ones can be far off."}, "notes": ["The gradients are for atoms at rest. Vzz is the tensor's principal value of largest size. A coupling is the size of eQVzz/h, for the isotope's tabulated quadrupole moment Q (Stone, IAEA, INDC(NDS)-0833, 2021).", "The gradient at Pd is what is left of large parts that cancel. In our repeats of gradients over 0.3 × 10²¹ V/m² that passed our other checks, our DFT code's and VASP's sizes differed by over a quarter at 3 of 36 sites of Pd and 12 of 55 of Pt."], "caution": "Some of these results are doubtful; see the notes after them.", "structure": {"cell": {"a": 4.423, "c": 11.172}, "sites": [["Ba", "2c", "1/3", "2/3", 0.25], ["Pd", "4f", "1/3", "2/3", 0.5442], ["Ga", "2a", 0, 0, 0]], "relaxed_in": "r²SCAN", "starting_structure": "a calculated one from the Alexandria database"}, "values": {"sites": {"Ba": {"Vzz_1e21_V_per_m2": -16.5, "asymmetry": 0.0, "isotope": "137Ba", "quadrupole_coupling_size_MHz": 94.3, "highest_NQR_line_MHz": 47.1}, "Pd": {"Vzz_1e21_V_per_m2": 8.84, "asymmetry": 0.0, "isotope": "105Pd", "quadrupole_coupling_size_MHz": 141, "highest_NQR_line_MHz": 42.3}, "Ga": {"Vzz_1e21_V_per_m2": 9.55, "asymmetry": 0.0, "Vzz_axis": "along c", "isotope": "69Ga", "quadrupole_coupling_size_MHz": 39.5, "highest_NQR_line_MHz": 19.7}}}, "ground_state": {"method": "r²SCAN", "program": "our DFT code", "energy_above_hull_meV_per_atom": 23, "magnetic_order": "none"}, "notes_on_the_results": {"notes": ["By Löwdin's projections, Ga's p orbital along the axis of Vzz holds 0.67 electrons, and the two across it 0.79 each on average. These counts move charge from anions to cations, so they compare only between sites with like neighbours, and to about 0.03 electron. In our tests an imbalance of under 0.2 electron followed the gradient poorly.", "At Ba and Pd, a coarser mesh of k-points may change the gradient by up to a quarter, or by 0.04 × 10²¹ V/m² where it is small.", "The remaining notes are on the crystal's structure and ground state.", "The crystal lies 23 meV per atom above another structure of this formula, one from Alexandria in space group Pmmn."]}, "run_times": {"this_property": ["Our DFT code, r²SCAN single point with electric field gradients (8 atoms, 2,888 k-points): 23 s on 16 vCPUs (Intel Xeon).", "Our DFT code, r²SCAN single point with electric field gradients (8 atoms, 1,350 k-points): 49 s on 4 vCPUs (Intel Xeon).", "Our DFT code, r²SCAN single point (8 atoms, 605 k-points): 15 s on 4 vCPUs (AMD EPYC).", "Together these used 10 vCPU-minutes."]}}